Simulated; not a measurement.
{"formula": "MgNiF4", "space_group": "I4_1md", "property": "electric field gradients and quadrupole couplings", "method": {"name": "r²SCAN+U (U = 2.4 eV on Ni)", "program": "our DFT code", "known_error": "In our tests on 74 crystals, none a known magnet or with a U, 83 quadrupole couplings lay typically 10% from the measured ones, but small ones can be far off, and in four salts with nearly degenerate d orbitals Fe's Mössbauer splittings were mostly 1.6 to 3 times too large."}, "notes": ["The gradients are for atoms at rest. Vzz is the tensor's principal value of largest size. A coupling is the size of eQVzz/h, for the isotope's tabulated quadrupole moment Q (Stone, IAEA, INDC(NDS)-0833, 2021). A site's number counts its element's sites in the structure's order.", "The gradient at Ni is less sure than the known error says. In our repeats of gradients over 0.3 × 10²¹ V/m² that passed our other checks, our DFT code's and VASP's sizes differed by over a quarter at 17 of 48 sites of Ni and 12 of 44 of Ir, against 4% of all others.", "The gradients are those of the magnetic state, whose order, uneven filling of the orbitals or slight distortion can give a site a gradient or an asymmetry that the structure's symmetry forbids. Where it makes a site's atoms differ, the largest is given. An NQR line leaves out the hyperfine field of that order, which would split it.", "The remaining notes are on the crystal's structure and ground state.", "In our tests on five chlorides and bromides, the gap in r²SCAN with a U was up to 1.5 eV too narrow. We have tested no fluoride, whose gap may be several eV too narrow.", "r²SCAN+U can choose the wrong magnetic order, or give one to a crystal that really has none."], "structure": {"cell": {"a": 6.57, "c": 6.117}, "sites": [["Mg", "4a", 0, 0, 0], ["Ni", "4a", 0, 0, 0.4972], ["F", "8b", 0, 0.196, 0.7504], ["F", "8b", 0, 0.1982, 0.2456]], "relaxed_in": "r²SCAN+U (U = 2.4 eV on Ni)", "starting_structure": "a calculated one from the Alexandria database"}, "values": {"sites": {"Mg": {"Vzz_1e21_V_per_m2": 0.62, "asymmetry": 0.29, "Vzz_axis": "at right angles to c", "isotope": "25Mg", "quadrupole_coupling_size_MHz": 2.97, "highest_NQR_line_MHz": 0.877}, "Ni": {"Vzz_1e21_V_per_m2": -1.06, "asymmetry": 0.11, "isotope": "61Ni", "quadrupole_coupling_size_MHz": 4.15, "highest_NQR_line_MHz": 2.08}, "F1": {"Vzz_1e21_V_per_m2": -7.83, "asymmetry": 0.77}, "F2": {"Vzz_1e21_V_per_m2": -6.3, "asymmetry": 0.64}}}, "ground_state": {"method": "r²SCAN+U", "program": "our DFT code", "energy_above_hull_meV_per_atom": 1, "magnetic_order": "antiferromagnetic"}, "run_times": {"this_property": ["Our DFT code, r²SCAN+U single point with electric field gradients (12 atoms, 7×7×7 k-mesh, spin-polarised): 22 s on 16 vCPUs (AMD EPYC)."]}}